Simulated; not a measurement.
{"formula": "FrAm(PO4)2", "space_group": "C2/m", "property": "magnetic ground state among collinear orders", "method": {"name": "r²SCAN", "program": "dft", "known_error": "On compounds of Ce, Yb and the actinides in our tests, it told rightly whether a magnet has a net moment or is an antiferromagnet in 29 of 41, and gave moments to 30 of 43 that have no magnetic order."}, "notes": ["The moments are spins alone, and a site's is that within a sphere whose radius is about 0.4 of its atom's shortest bond.", "A label such as O2 counts that element's sites, in the structure's order.", "The values with spin–orbit coupling rest on a further run, with no atom moved and the spins started along c. All the others leave it out.", "Nearly all the compounds of Am and Fr from which the hull is built are copies of like elements' compounds, so a missing competing phase is likelier than usual.", "A partly filled 5f shell has several states in r²SCAN, and a calculation can end in one that is up to 0.1 eV per atom above the lowest, with another gap and another ranking of the magnetic orders. An order of the 5f electrons can distort a crystal far more here than it really does: in our tests it strained a cubic one by 3.5%. In our tests against measurement, r²SCAN bound trivalent americium too weakly, by about 0.8 eV for each Am atom, and tetravalent by 0.4. So it can make americium divalent where it really isn't.", "The moments on americium are the spins alone, without the orbital moment. In trivalent americium, the usual kind, the orbital moment cancels the spin, so americium may really have no moment.", "r²SCAN puts the filled 5f levels of americium too high and the empty ones too low, so the real gap may be much wider than r²SCAN's, as it was by 1.5 to 2 eV in our tests of three dioxides."], "caution": "Some of these results are doubtful; see the notes after them.", "structure": {"cell": {"a": 8.693, "b": 5.562, "c": 9.039, "beta": 95.78}, "sites": [["Fr", "2a", 0, 0, 0], ["Am", "2c", 0, 0, 0.5], ["P", "4i", 0.3727, 0, 0.6889], ["O", "4i", 0.2442, 0, 0.5553], ["O", "4i", 0.3173, 0, 0.8392], ["O", "8j", 0.0261, 0.2735, 0.3343]], "relaxed_in": "r²SCAN", "starting_structure": "a guess, made by putting other elements into another crystal's structure, with its cell estimated from like compounds, by learned potentials and a fit to DFT's volumes"}, "values": {"magnetic_order": "ferromagnetic", "kind_of_order_is_decided_in_this_method": false, "net_moment_μB_per_formula_unit": 4.0, "magnetisation_T": 0.21, "site_moments_μB": {"Am": 4.15, "O2": -0.06, "O3": -0.08, "O1": -0.08}, "with_spin_orbit": {"sizes_of_spin_moments_μB": {"Am": 3.94}, "net_spin_moment_μB_per_formula_unit": 3.86}, "without_it_on_the_same_k_points": {"sizes_of_spin_moments_μB": {"Am": 4.15}, "net_spin_moment_μB_per_formula_unit": 4.0}}, "ground_state": {"method": "r²SCAN", "program": "dft", "energy_above_hull_meV_per_atom": 65}, "notes_on_the_results": {"notes": ["The crystal's relaxation began in space group P-3m1 with 12 atoms in the primitive cell, and didn't keep that symmetry.", "The magnetic order is undecided, since an order that lay near or below parallel spins in rougher runs has no final run on this structure. The values are for the lowest that has one.", "This is the lowest state found from ten collinear starts. With the two compared states relaxed and with the full k-points, the best other state, in which the share of Am–Am pairs that are opposed is 1/3 at 5.30 Å and none at 9.04 Å, lies 4.4 meV per Am higher.", "Parallel spins gain 226 meV per Am by a distortion that changes the crystal's symmetry, to which an opposed order led. Much of that gain may come from another filling of the f orbitals, and not from the atoms' moves.", "Another order, which lay level with parallel spins in the rougher runs, has no final run on this state's structure. So their lead may be smaller."]}}